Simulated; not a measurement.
{"formula": "CoZnSn", "space_group": "Cmcm", "property": "orbital make-up of the electronic states", "method": {"name": "r²SCAN, with Löwdin's projections of the states", "program": "our DFT code", "known_error": "In our tests on 61 crystals, our DFT code and VASP agreed within 0.05 eV on a centre and 1 point on a share nine times in ten, but another choice of orbitals often changes a share by 10 to 60% of itself, and typically moves a centre by 0.1 eV, or by 0.3 for an early metal's d and 0.7 for a metal's p."}, "notes": ["Our DFT code projects the states on free atoms' orbitals, made orthogonal by Löwdin's method, and our own script averages over energy, so counts and shares are approximate.", "A shell's centre is the mean energy of the middle 80% of its filled states, over all its element's atoms, and its marks are the means around their 10% and 90% points. Its count includes its share of the bonds, so a formally empty shell has one too.", "In our tests against measurement (in arXiv:1505.05245 and arXiv:2007.11150), r²SCAN put the d states of Zn and Cd 1.6 to 3.2 eV too high.", "Energies are from the Fermi level, and states are counted down to −12 eV, or −17 for Zn 3d, Sn 5s and Sn 5p. A shell may have gaps between its marks, so its centre is a mean and needn't be a level. Weight in a distant band can pull a mark far out, and the centre too.", "Densities of states are of both spins, and are converged to about 5%, except beside narrow peaks and in dips. Those at the Fermi level are averaged over about 0.1 eV, so beside a steep edge they take in its tail.", "The rest of the states lies in shells that aren't named, such as most elements' outer s, or in no orbital, as between the atoms. Most metals' empty p shells aren't projected on, so their neighbours' counts and shares take in part of that weight.", "These states are calculated without spin–orbit coupling, which would split Sn 5p.", "The remaining notes are on the crystal's structure and ground state.", "r²SCAN puts the magnetic metals Cr, Fe and Co too low in energy beside many of their compounds, so one that has been made can seem unstable, most of all where that element is among its competing phases. r²SCAN puts grey tin, the reference for Sn, about 0.1 eV per atom too far below white tin, the metal (against the real difference in Mehl et al., arXiv:2010.07168). So a metal's formation energy can be about 0.1 eV too high for each Sn atom, as our fit to measured intermetallics also finds, with a wide scatter. That changes its energy above the hull only where elemental Sn is a competing phase.", "r²SCAN can give a metal moments that are too large, or that the real one lacks, and can choose the wrong order."], "values": {"filled_shells": {"Co 3d": {"electrons_per_atom": 8.1, "centre_eV": -1.64, "lower_mark_eV": -3.3, "upper_mark_eV": -0.6}, "Zn 3d": {"electrons_per_atom": 10.0, "centre_eV": -7.62, "lower_mark_eV": -8.1, "upper_mark_eV": -7.1}, "Sn 5s": {"electrons_per_atom": 1.6, "centre_eV": -7.59, "lower_mark_eV": -10.5, "upper_mark_eV": -2.9}, "Sn 5p": {"electrons_per_atom": 3.1, "centre_eV": -3.78, "lower_mark_eV": -8.1, "upper_mark_eV": -0.9}}, "states_at_the_fermi_level_per_eV_per_atom": 0.22, "mean_states_per_eV_per_atom_in_ranges_from_the_fermi_level": {"−1.5 to 0 eV": 1.06, "−0.3 to 0 eV": 0.31, "0 to 0.3 eV": 0.23, "0 to 1.5 eV": 0.37}, "shares_at_the_fermi_level_percent": {"Co 3d": 63, "Sn 5p": 18, "Sn 5s": 3, "Zn 3d": 1, "the rest": 15}, "states_at_the_fermi_level_per_eV_per_atom_of_its_element": {"Co 3d": 0.41, "Zn 3d": 0.007, "Sn 5s": 0.02, "Sn 5p": 0.12}}, "structure": {"cell": {"a": 3.896, "b": 9.106, "c": 5.175}, "sites": [["Co", "4c", 0, 0.4132, 0.25], ["Zn", "4a", 0, 0, 0], ["Sn", "4c", 0, 0.7049, 0.25]], "relaxed_in": "r²SCAN", "starting_structure": "a calculated one from the Alexandria database"}, "ground_state": {"method": "r²SCAN", "program": "our DFT code", "energy_above_hull_meV_per_atom": 88, "magnetic_order": "antiferromagnetic"}, "notes_on_the_results": {"notes": ["Within 1.5 eV of the Fermi level the density of states, per eV and atom and averaged over about 0.1 eV, is highest (1.71) at −0.95 eV. It stays above half of that from −1.48 to −0.33 eV. Within 1.5 eV of the Fermi level it is lowest (0.21) at +0.05 eV."]}, "run_times": {"this_property": ["Our DFT code, r²SCAN single point with density of states (12 atoms, 280 k-points, 1,638-point k-mesh for the density of states, spin-polarised): 67 s on 16 vCPUs (AMD EPYC)."]}}